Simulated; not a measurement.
{"guest": "In", "face": "CoSi(100)", "about": "In in place of Co, from the face inwards. That bears on whether it gathers at the face of a growing film of CoSi, or is buried in it. The face was cut from the crystal with a = 4.42 Å, with Co and Si outermost. In r²SCAN+rVV10 a thinner clean slab has a lower magnetic state, which isn't used.", "method": "Plane-wave PAW DFT in VASP 6.6.1, with its usual datasets at 450 eV. rev-vdW-DF2 made the structures, from the proposals of the learned potential PET-MAD. RPBE, BEEF-vdW and r²SCAN+rVV10 are single points on those, with all lengths scaled to each one's own lattice. The face is an ideal one, in a small cell with no other defect, and energies are electronic unless they say otherwise. The slab is Co40Si40, 9.7 Å thick with its lowest 24 atoms held, in a cell of 0.78 nm² by 23.3 Å. Its k-mesh is 3×3 for structures and 4×4 shifted for energies, which are extrapolated from a Gaussian smearing of 0.2 eV, and have a dipole correction. The slab's runs have no spin, and each state was tested for a magnet from one start in rev-vdW-DF2. Against rev-vdW-DF2's, lengths are +0.9% in RPBE, +0.3% in BEEF-vdW, -0.9% in r²SCAN+rVV10. The guest is counted from InH3 less 3/2 H2, in the gas, and the atom that it replaces from ferromagnetic solid Co, which needn't be in equilibrium with this compound.", "search": "One Co atom was replaced in each of 4 of its planes. At each site, PET-MAD relaxed 32 starts up to 1.5 Å off the site, and DFT the lowest one or two that stayed within 2.4 Å of it and left the other atoms on theirs. Any structure in which whole planes of the film had slid was set aside, even if lower, since these values are for the unfaulted film. The guest may be lower between the atoms, on top of the face, or where a neighbour has filled the site, none of which is sought here, and nor is any barrier.", "known_errors": ["Our check against measurements, mostly quoted ones, had only lone atoms in pure metals, with no halogen and only two on a lattice site. It added the interstitials' zero-point energies. For the deepest H's energy against the enthalpy of solution in the bulk, in 14 cases (H), rev-vdW-DF2 was off by a mean 0.11 eV (24% of their mean size), and by 21% in the changes between them, which met our mark. The first figure is 42% in RPBE, 52% in BEEF-vdW and 23% in r²SCAN+rVV10. For the face's state against the deepest, beside the enthalpy of segregation, in 15 cases (C, S, Si and H), rev-vdW-DF2 was off by a mean 0.29 eV (23% of their mean size), and by 56% in the changes between them, which missed our mark. The first figure is 25% in RPBE, 25% in BEEF-vdW and 30% in r²SCAN+rVV10. Those on a lattice site were off by 0.70 eV (50%) and 0.75 eV (79%), against measurements that we had marked beforehand as weak.", "In random samples, the differences between a case's states and tops moved by a mean 0.01 eV (1% of their mean size) and at most 0.10 eV, in 174 cases, with two more k-points each way in rev-vdW-DF2. Lone atoms' formation energies then moved by a mean 0.01 eV (1% of their mean size) and at most 0.14 eV, in 171 cases. The Bader charges' grid wasn't tested.", "Our DFT code, a second code with its own datasets, differed on the energies between states and tops by a mean 0.02 eV (1% of their mean size) and at most 0.14 eV, in 122 cases, and in r²SCAN+rVV10 by a mean 0.02 eV (1% of their mean size) and at most 0.15 eV, in 122 cases. It didn't repeat the formation energies.", "On lattice sites, a larger slab moved those differences in rev-vdW-DF2 by a mean 0.11 eV (13% of their mean size) and at most 0.53 eV, in 18 cases, and the formation energies by a mean 0.09 eV (5% of their mean size) and at most 0.59 eV, in 20 cases.", "Between the atoms, a larger slab moved those differences in rev-vdW-DF2 by a mean 0.08 eV (4% of their mean size) and at most 0.37 eV, in 9 cases, and the formation energies by a mean 0.05 eV (4% of their mean size) and at most 0.20 eV, in 9 cases.", "With three times the starts, on the same potential, 1 of 119 states and 1 of 15 tops were new or over 0.05 eV lower."], "sites": [{"site_under_the_outermost_atoms_Å": 0.1, "the_guest_lies": "beside or over the vacancy, rather than in it", "formation_energy_eV": {"rev-vdW-DF2": -1.73, "RPBE": -1.23, "BEEF-vdW": -1.6, "r²SCAN+rVV10": -1.7, "range": "0.50 eV, 32% of their mean size", "signs": "agree"}, "energy_over_that_at_4.3_Å_eV": {"rev-vdW-DF2": -3.91, "RPBE": -3.81, "BEEF-vdW": -3.98, "r²SCAN+rVV10": -4.07, "range": "0.26 eV, 7% of their mean size", "signs": "agree"}, "in_rev-vdW-DF2": {"move_off_the_site_Å": 1.4, "height_over_the_clean_face's_outermost_atoms_Å": 1.31, "nearest_neighbours_Å": {"Si": [2.82, 2.86, 2.98, 3.25], "Co": [3.17, 3.32]}, "bader_charge_e": 0.35, "largest_move_of_a_film_atom_Å": 0.16, "it_and_its_neighbours_Å": "In 0.00 0.00 1.31; Si -1.94 -0.15 -0.74; Si 1.14 2.27 0.00; Si 1.12 -2.43 0.01; Co -1.07 2.08 -0.83; Si 2.54 -0.14 -0.71; Co -1.04 -2.28 -0.86"}}, {"site_under_the_outermost_atoms_Å": 0.9, "outcome": "No minimum was found with the guest on that site. DFT's starts ended 2 with the guest over 2.4 Å from the site."}, {"site_under_the_outermost_atoms_Å": 3.0, "the_guest_lies": "in the site", "formation_energy_eV": {"rev-vdW-DF2": 1.53, "RPBE": 1.98, "BEEF-vdW": 1.8, "r²SCAN+rVV10": 1.65, "range": "0.45 eV, 26% of their mean size", "signs": "agree"}, "energy_over_that_at_4.3_Å_eV": {"rev-vdW-DF2": -0.65, "RPBE": -0.61, "BEEF-vdW": -0.59, "r²SCAN+rVV10": -0.71, "range": "0.12 eV, 19% of their mean size", "signs": "agree"}, "in_rev-vdW-DF2": {"move_off_the_site_Å": 0.26, "height_over_the_clean_face's_outermost_atoms_Å": -2.81, "nearest_neighbours_Å": {"Co": [2.56, 2.59, 2.67, 2.68, 2.79, 2.88], "Si": [2.57, 2.58, 2.61, 2.63, 2.65, 2.65, 2.87]}, "bader_charge_e": 0.4, "largest_move_of_a_film_atom_Å": 0.57, "it_and_its_neighbours_Å": "In 0.00 0.00 -2.81; Co 0.90 -1.32 -0.81; Si -2.45 0.06 -2.04; Si 0.97 2.39 -2.92; Co -1.28 2.13 -2.10; Si 0.90 -2.45 -2.87; Si -1.44 -1.49 -4.43; Si 0.02 0.80 -5.34; Si 2.51 -0.03 -1.95; Co -1.31 -2.23 -2.15; Co 2.11 0.84 -4.25; Co -2.21 0.80 -4.32; Si 0.01 0.92 -0.09; Co 0.85 -1.38 -5.19"}}, {"site_under_the_outermost_atoms_Å": 4.3, "the_guest_lies": "in the site", "formation_energy_eV": {"rev-vdW-DF2": 2.18, "RPBE": 2.58, "BEEF-vdW": 2.38, "r²SCAN+rVV10": 2.37, "range": "0.40 eV, 17% of their mean size", "signs": "agree"}, "in_rev-vdW-DF2": {"move_off_the_site_Å": 0.07, "height_over_the_clean_face's_outermost_atoms_Å": -4.28, "nearest_neighbours_Å": {"Si": [2.56, 2.56, 2.57, 2.61, 2.64, 2.65, 2.66], "Co": [2.62, 2.63, 2.68, 2.7, 2.7, 2.71]}, "bader_charge_e": 0.36, "largest_move_of_a_film_atom_Å": 0.35, "it_and_its_neighbours_Å": "In 0.00 0.00 -4.28; Si -1.45 1.47 -2.77; Si -2.38 -0.06 -5.22; Si 0.92 2.40 -4.37; Si 0.12 -0.88 -1.83; Co 2.13 -0.90 -3.06; Co -1.24 -2.13 -5.21; Si 0.99 -2.45 -4.33; Si 2.45 -0.03 -5.28; Si 0.03 -0.95 -6.77; Co 0.92 1.26 -6.46; Co 0.87 1.35 -2.10; Co -2.22 -0.84 -2.98; Co -1.30 2.20 -5.19"}}], "doubts": ["Some of these results are doubtful; see the notes after them."], "notes_on_the_results": {"doubts": ["The clean slab may be a magnet, as its test with spin gave no usable energy.", "The state at 3.0 Å isn't the lowest that was found. A structure with one of the film's atoms moved by over 1.5 Å lies 1.29 eV lower, in rev-vdW-DF2 on the structures' mesh, and such structures weren't sought for themselves."]}, "run_times": ["rev-vdW-DF2 single points on a crystal at several volumes in VASP, 2 runs (2 to 8 atoms): 432 to 525 s each on 16 vCPUs (AMD EPYC).", "RPBE single points on a crystal at several volumes in VASP, 2 runs (2 to 8 atoms): 76 to 93 s each on 16 vCPUs (AMD EPYC).", "BEEF-vdW single points on a crystal at several volumes in VASP, 2 runs (2 to 8 atoms): 399 to 598 s each on 16 vCPUs (AMD EPYC).", "r²SCAN+rVV10 single points on a crystal at several volumes in VASP, 2 runs (2 to 8 atoms): 214 to 354 s each on 16 vCPUs (AMD EPYC).", "a search with the learned potential PET-MAD, 5 runs (80 atoms): 78 to 122 s each on 16 vCPUs (AMD EPYC).", "rev-vdW-DF2 relaxation of a slab in VASP, with the learned potential PET-MAD choosing the steps, 10 runs (80 atoms): 916 to 3,613 s each on 16 vCPUs (AMD EPYC).", "rev-vdW-DF2 single point on a slab in VASP, with Bader's charges by critic2, 4 runs (80 atoms): 783 to 1,403 s each on 16 vCPUs (AMD EPYC).", "RPBE, BEEF-vdW and r²SCAN+rVV10 single points on a slab in VASP, 4 runs (80 atoms): 2,099 to 5,195 s each on 16 vCPUs (AMD EPYC, Intel Xeon).", "rev-vdW-DF2 test for spin in VASP, 4 runs (80 atoms): 2,595 to 7,682 s each on 16 vCPUs (AMD EPYC).", "rev-vdW-DF2 relaxation of a molecule, and its single points in four functionals, in VASP, 2 runs (2 to 4 atoms): 132 to 344 s each on 16 vCPUs (AMD EPYC)."]}